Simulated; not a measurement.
{"formula": "Ca2ScSe3", "space_group": "Fddd", "property": "electric field gradients and quadrupole couplings", "method": {"name": "r²SCAN", "program": "dft", "known_error": "In our tests on 74 crystals, 83 quadrupole couplings of various elements lay typically 10% from the measured ones, and within 25% four times in five, though small ones can be far off."}, "notes": ["The gradients are for atoms at rest. Vzz is the tensor's principal value of largest size. A coupling is the size of eQVzz/h, for the isotope's tabulated quadrupole moment Q (Stone, IAEA, INDC(NDS)-0833, 2021). A site's number counts its element's sites in the structure's order."], "caution": "Some of these results are doubtful; see the notes after them.", "structure": {"origin_choice": 2, "cell": {"a": 8.15, "b": 11.516, "c": 24.318}, "sites": [["Ca", "16g", 0.125, 0.125, 0.0429], ["Ca", "16g", 0.125, 0.125, 0.3734], ["Sc", "16g", 0.125, 0.125, 0.5414], ["Se", "16e", 0.3899, 0.125, 0.125], ["Se", "32h", 0.1176, 0.3684, 0.711]], "relaxed_in": "r²SCAN", "starting_structure": "a calculated one from the Alexandria database"}, "values": {"sites": {"Ca1": {"Vzz_1e21_V_per_m2": 0.6, "asymmetry": 0.54, "isotope": "43Ca", "quadrupole_coupling_size_MHz": 0.587, "highest_NQR_line_MHz": 0.122}, "Ca2": {"Vzz_1e21_V_per_m2": -0.64, "asymmetry": 0.25, "isotope": "43Ca", "quadrupole_coupling_size_MHz": 0.635, "highest_NQR_line_MHz": 0.135}, "Sc": {"Vzz_1e21_V_per_m2": 0.24, "asymmetry": 0.55, "Vzz_axis": "at 74° to its shortest bond (to Se)", "isotope": "45Sc", "quadrupole_coupling_size_MHz": 1.28, "highest_NQR_line_MHz": 0.266}, "Se1": {"Vzz_1e21_V_per_m2": -3.88, "asymmetry": 0.07}, "Se2": {"Vzz_1e21_V_per_m2": -3.58, "asymmetry": 0.23}}}, "ground_state": {"method": "r²SCAN", "program": "dft", "energy_above_hull_meV_per_atom": 55, "magnetic_order": "none"}, "notes_on_the_results": {"notes": ["At Sc, a coarser mesh of k-points changes the gradient by 19%.", "At Ca1, Ca2, Se1 and Se2, a coarser mesh of k-points may change the gradient by up to a quarter, or by 0.04 × 10²¹ V/m² where it is small."]}, "run_times": {"this_property": ["r²SCAN single point with electric field gradients, 2 runs (24 atoms): 23 s (144 k-points) and 40 s (324 k-points) on 16 vCPUs (Intel Xeon)."]}}